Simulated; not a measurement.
{"formula": "Cs2ZnPb", "space_group": "Cmcm", "property": "relaxed structure and formation energy", "method": {"name": "r²SCAN", "program": "our DFT code", "known_error": "On alloys and other crystals with few anions or none in our tests, it missed measured formation enthalpies by 0.05 eV per atom and volumes by 1.5% on average. Its competing phases and elements may have used any of our builds. Put on one zero, their energies agreed within 0.13 meV per atom in nine of ten, but about one magnetic run in fifty ended in another state."}, "notes": ["A learned potential took the relaxation's first steps, and DFT finished it. No distortion of lower symmetry was looked for, except any that an order of spins or orbitals brings, so the crystal may be unstable against one.", "The values with spin–orbit coupling rest on a further run, with no atom moved. All the others leave it out. In our tests on six compounds, our DFT code and VASP differed by 0.01 eV per atom on average in the coupling's effect on the formation energy.", "The hull is built from a list of measured and predicted phases of these elements, in the same method. Most of those were relaxed by a learned potential and then loosely by DFT, which in a few left the potential's cell as it was.", "Without spin–orbit coupling, which lowers free atoms of Tl, Pb, Bi and Po, the cohesive energy is too high.", "The formation energy is relative to bcc Cs, hcp Zn and fcc Pb.", "Our list of phases has no other structure of this formula, so none was compared."], "caution": "Some of these results are doubtful; see the notes after them.", "values": {"formation_energy_eV_per_atom": -0.229, "energy_above_hull_meV_per_atom": 0, "cohesive_energy_eV_per_atom": 1.64, "band_gap_eV": 0.69, "gap_is_direct": true, "least_direct_gap_eV": 0.69, "density_g_per_cm3": 4.93, "volume_Å3_per_atom": 45.33, "magnetic_order": "none", "formation_energy_with_spin_orbit_eV_per_atom": -0.24, "band_gap_with_spin_orbit_eV": 0.7, "least_direct_gap_with_spin_orbit_eV": 0.77, "dimensions_of_bonding": 3, "is_polar": false, "nearest_neighbours_Å": {"Zn–Pb": 2.65, "Cs–Zn": 3.87}, "neighbours": {"Cs": "2 Zn at 3.87 Å, 7 Cs at 4.01 to 4.64 Å and 4 Pb (1 at 4.09, 1 at 4.13 and 2 at 4.19 Å)", "Zn": "2 Pb at 2.65 Å (180° apart), 2 Zn at 3.59 Å and 4 Cs at 3.87 Å", "Pb": "2 Zn at 2.65 Å (85° apart) and 8 Cs (2 at 4.09, 2 at 4.13 and 4 at 4.19 Å)"}, "lowest_mixture_of_other_formulas": [{"formula": "CsPb", "space_group": "I4_1/acd", "share_of_atoms": 0.5, "formation_energy_eV_per_atom": -0.406, "structure_is_by_analogy": true}, {"formula": "CsZn3", "space_group": "R-3m", "share_of_atoms": 0.333, "formation_energy_eV_per_atom": -0.048, "structure_is_from": "Alexandria"}, {"formula": "Cs", "share_of_atoms": 0.167}], "energy_above_that_mixture_meV_per_atom": -11}, "structure": {"cell": {"a": 12.179, "b": 8.303, "c": 7.173}, "sites": [["Cs", "8g", 0.1646, 0.3354, 0.25], ["Zn", "4a", 0, 0, 0], ["Pb", "4c", 0, 0.7651, 0.25]], "relaxed_in": "r²SCAN", "before_relaxation": {"source": "a calculated one from the Open Quantum Materials Database", "space_group": "Cmcm", "cell": {"a": 12.211, "b": 8.396, "c": 7.254}, "sites": [["Cs", "8g", 0.1659, 0.3351, 0.25], ["Zn", "4a", 0, 0, 0], ["Pb", "4c", 0, 0.7617, 0.25]]}}, "notes_on_the_results": {"notes": ["With a gap as narrow as this crystal's, r²SCAN can put the wrong valley lowest, as it does in Ge.", "The relaxed crystal is itself among the listed phases, one from OQMD.", "No moments survive from a start with parallel spins.", "The band gap is direct, at Γ.", "Spin–orbit coupling changes the gap by at most a third, and on average narrows the direct gaps by under a third of the least one, so the bands are taken not to be inverted by it.", "Spin–orbit coupling narrows the gap in r²SCAN little, if at all. In our tests on such compounds of Pb, Bi or Po, that gap was typically 20 to 30% narrower than HSE06's, which may itself be too wide."]}, "run_times": {"relaxation_and_ground_state": ["The learned potential PET-MAD, first guess at the structure, which DFT may not use (8 atoms): 11 s on 4 vCPUs (Intel Xeon).", "Our DFT code, r²SCAN single point, 3 runs (8 atoms): from 12 s (36 k-points) to 26 s (128 k-points) on 4 vCPUs (Intel Xeon), summing to 55 s.", "Our DFT code, r²SCAN relaxation (8 atoms, 48 k-points, 6 steps): 26 s on 4 vCPUs (Intel Xeon).", "Our DFT code, r²SCAN relaxation (8 atoms, 120 k-points, 2 steps): 10 s on 16 vCPUs (Intel Xeon).", "Our DFT code, r²SCAN single point with band energies (8 atoms, 72 k-points, bands at 84 k-points): 21 s on 16 vCPUs (Intel Xeon).", "Our DFT code, r²SCAN single point with band energies (8 atoms, 72 k-points, bands at 14 k-points): 25 s on 4 vCPUs (Intel Xeon).", "Our DFT code, r²SCAN+SOC single point with band energies, 2 runs (8 atoms, 36 k-points): 14 s (bands at 11 k-points) and 16 s (with a search for the band edges over many further k-points) on 16 vCPUs (Intel Xeon).", "Together these used 24 vCPU-minutes."]}}